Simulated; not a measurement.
{"formula": "ZrFeNiAl", "space_group": "F-43m", "property": "optical response and colour of a metal", "method": {"name": "r²SCAN", "program": "dft", "known_error": "In our tests on 21 metals, its reflectance near 633 nm missed the measured one by 4 percentage points in the median, but by 19 to 28 in copper, TiN and AuAl₂, and in an earlier test by 38 in VN."}, "notes": ["The spectrum is that of independent particles, without local fields or spin–orbit coupling. The free electrons' damping isn't calculated, but taken as 0.1 eV. The transitions between bands are smeared by 0.1 eV, and their lifetimes, which would smooth peaks and dips, are left out.", "A reflectance is a flat surface's at normal incidence, and the colour is that of its mirror reflection in daylight. They and ε are means over polarisations. The film is free-standing and has that mean ε, and the sunlight is AM1.5G. The sphere is far smaller than the wavelength, and a value for a range is a mean over photon energy. The dip is the lowest clear local minimum from 390 to 750 nm, and its place is only rough.", "These are the figures of the magnetic order that is given, and can change much with that order. The plasma energy and colour can be far off if the moments are false. Its magnetic order, with its orbitals, has less symmetry than the structure, and so adds to any difference between polarisations. Domains, or warmth, would average that part out.", "The lowest plasmon is taken as the first energy at which ε₁ rises through zero with an ε₂ under 2, or under 5 if that zero is sharp. The strongest peak of energy loss can lie far higher. Over 8 eV ε₁ often grazes zero, so the plasmon can be many eV wide, and another zero could have counted. Its energy hasn't been tested against measurement.", "The remaining notes are on the crystal's structure and ground state.", "r²SCAN puts the magnetic metals Cr, Fe and Co too low in energy beside many of their compounds, so one that has been made can seem unstable, most of all where that element is among its competing phases.", "r²SCAN can give a metal moments that are too large, or that the real one lacks, and can choose the wrong order."], "structure": {"cell": {"a": 6.105}, "sites": [["Zr", "4a", 0, 0, 0], ["Fe", "4c", 0.25, 0.25, 0.25], ["Ni", "4d", 0.75, 0.75, 0.75], ["Al", "4b", 0.5, 0.5, 0.5]], "relaxed_in": "r²SCAN", "starting_structure": "a calculated one from the Open Quantum Materials Database"}, "values": {"unscreened_plasma_energy_of_free_electrons_eV": 3.31, "lowest_plasmon_eV": 15.98, "interband_onset_eV": null, "reflectance_percent": {"450 nm": 44, "550 nm": 47, "633 nm": 49, "650 nm": 50}, "permittivity_at_633_nm": {"ε1": 3.2, "ε2": 18}, "dip_in_reflectance": {"wavelength_nm": 490, "reflectance_percent": 43}, "interband_ε2": {"0.5 eV": 71, "0.75 eV": 41, "1 eV": 27, "1.25 eV": 19, "1.5 eV": 17, "2 eV": 17, "3 eV": 14, "5 eV": 12}, "colour_CIELAB": {"L*": 74, "a*": 2, "b*": 3, "C*": 4}, "sunlight_absorbed_by_an_opaque_piece_percent": 47, "daylight_through_a_10_nm_film_percent": 28, "width_of_hyperbolic_range_eV": null, "absorption_of_a_small_sphere_in_water_um2_per_um3": {"400 to 700 nm": 13, "700 to 1350 nm": 6.5}, "mean_interband_ε2_from_800_to_2500_nm": 31}, "ground_state": {"method": "r²SCAN", "program": "dft", "energy_above_hull_meV_per_atom": 116, "magnetic_order": "antiferromagnetic"}, "notes_on_the_results": {"notes": ["The free electrons' plasma energy is 3.31 eV (3.4 along c, 3.2 along b and 3.2 along a). The mean ε₁ first rises through zero at 1.32 eV, but with an ε₂ of 18 that is too damped to count as a plasmon. The lowest zero that is sharp, or has little loss, is the plasmon at 15.98 eV.", "The mean ε₂ of the transitions between bands is already over 1 at 0.3 eV, the lowest energy that is looked at, so no onset is given. A clear window, in which it stays under 1 just above the plasmon, is looked for only where the plasmon lies under 5 eV.", "The absorption of a small sphere of it in water has no strong, clear peak between 0.5 and 5 eV, but rises to 46 μm² per μm³ by 5 eV. The sphere's plasmon needs ε₁ near −3.5 and a small ε₂.", "From 1.17 eV to 1.36 eV, ε₁ is negative for one polarisation and positive for another, and that is the widest of several such stretches. But to count as hyperbolic it has to be larger in size than ε₂ in both, and no such range is 0.05 eV wide. Within that stretch it comes nearest at 1.28 eV, where ε is −3.3 + 19i along a and 3.2 + 20i along c.", "The order of its spins splits polarisations that the structure makes alike, so its contrast between polarisations and any hyperbolic range may owe something to that order, and aren't given as values."]}, "run_times": {"this_property": ["r²SCAN single point with independent-particle optics (8 atoms, 768 k-points, 384-point k-mesh for the optics, 117 bands, k·p interpolation between the k-points, spin-polarised): 3.1 min on 4 vCPUs (Intel Xeon)."]}}